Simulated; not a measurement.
{"formula": "AlAs", "space_group": "F-43m", "property": "point defect", "of": {"defect": "interstitial As"}, "method": {"name": "HSE06 supercell at one k-point, with the atoms relaxed from where r²SCAN left them after a search in PBEsol, and corrected for its size, with r²SCAN's changes of energy in a larger supercell of 128 atoms", "program": "VASP 6.6.1, with our DFT code for the band gap and the permittivities, and pydefect 0.10.1 for the correction", "known_error": "This sort of defect wasn't checked systematically, but donors' levels deeper than 0.1 eV were 0.3 eV from measured ones on average, and anion vacancies' 0.5 eV; it binds localised holes less deeply than our study in r²SCAN, by up to 2 eV in the widest gaps; those tests had no larger supercell and no relaxation in the hybrid."}, "notes": ["Each charge's spin was chosen in PBEsol, at a k-point that splits degenerate levels, so a higher one may be the true one. Only the nearest neighbours are listed, so longer bonds may be left out.", "The remaining notes are on the crystal's structure and ground state.", "The gap in r²SCAN is typically 20 to 30% too narrow, by our tests."], "caution": "Some of these results are doubtful; see the notes after them.", "values": {"host_band_gap_eV": 2.09, "stable_charges": [3, 1, -1], "further_charges_may_be_stable": true, "transition_levels": [{"charges": "+3/+1", "above_valence_band_eV": 0.14, "below_conduction_band_eV": 1.96}, {"charges": "+1/-1", "above_valence_band_eV": 1.11, "below_conduction_band_eV": 0.98}]}, "structure": {"cell": {"a": 5.678}, "sites": [["Al", "4a", 0, 0, 0], ["As", "4c", 0.25, 0.25, 0.25]], "relaxed_in": "r²SCAN", "starting_structure": "a measured one from the Crystallography Open Database"}, "ground_state": {"method": "r²SCAN", "program": "our DFT code", "energy_above_hull_meV_per_atom": 0, "magnetic_order": "none"}, "notes_on_the_results": {"notes": ["Charges from +3 to −3 were calculated, in a supercell of 54 atoms whose images lie 12.0 Å apart. There, at one mean-value k-point, away from Γ, VASP relaxed 27 defect structures with PBEsol, and then, with r²SCAN, the best at each charge that the defect held. A relaxation stops, often at its first step in the second functional, once it is predicted to gain under 4 meV more in the first or 8 meV in the second, and that gain is counted. One that runs out of steps may have up to 50 meV left. The size correction (after Kumagai and Oba) uses a static permittivity of 10.2.", "VASP then relaxed the perfect cell and seven of the defect's structures in HSE06, on the same lattice. The perfect cell's atoms hardly moved. The valence-band top is the perfect cell's highest level, moved by r²SCAN's step from its k-point to the true top, and the gap of 2.1 eV is HSE06's by our DFT code.", "With r²SCAN, VASP also relaxed the states that are stable or nearly so in a larger supercell, of 128 atoms whose images lie 16.1 Å apart, and corrected them likewise. That changed their energies by −0.14 eV at +3, 0.00 eV at +2, +0.04 eV at +1, +0.18 eV at 0 and +0.02 eV at −1. HSE06 wasn't run in that cell, and its energies at those charges are given the same changes. A still larger cell might move a level by up to as much again, either way.", "As the Fermi level rises through the gap, the defect's charge goes from +3 to +1, then −1. (+3/+1) lies 0.14 eV above the valence-band top and 1.96 eV below the conduction-band bottom. It takes more than one electron at once (negative U), and there the charge +2 lies 0.18 eV higher. (+1/−1) lies 1.11 eV above the valence-band top and 0.98 eV below the conduction-band bottom. It takes more than one electron at once, but there the charge 0 lies 0.04 eV higher, so near that a negative U isn't shown.", "Counting from the valence-band top, the study from r²SCAN's energies, in the same gap, has (+3/+1) at 0.17 eV; (+1/0) unsettled at 0.97 eV; (0/−1) at 1.15 eV. That study's energy at a charge of 0 isn't plain r²SCAN's, whose self-interaction tends to spread a carrier. The trapped hole's energy is taken from its orbital, as calculated in the same structure without that carrier.", "At a charge of −1, it has 3 Al at 2.29 to 2.51 Å and 1 As at 2.49 Å, and one As atom has moved 1.3 Å away from it. At a charge of +1, it has 1 Al at 2.31 Å and 2 As at 2.40 to 2.59 Å, and one Al atom has moved 0.9 Å away from it. At a charge of +3, it has 4 Al at 2.66 to 2.70 Å and 6 As at 2.80 to 2.85 Å.", "The defect's own relaxation in HSE06 gained 0.02 eV at +3, 0.02 eV at +2, 0.01 eV at +1, 0.01 eV at 0, 0.01 eV at −1 and 0.01 eV at −3. With self-interaction taken out, the study in r²SCAN traps a hole 1.15 eV from the valence-band top, at a charge of 0. Methods can differ by half an eV or more on such a carrier, even on one structure.", "The following capture's numbers are only for information, and aren't settled, since one of its two states isn't counted as stable. At a charge of 0 the defect can capture an electron from the conduction-band bottom, which frees 1.02 eV. The atoms then move, by 1.7 amu^½ Å in mass-weighted distance, and give 0.24 eV to phonons, so the emission peaks at 0.78 eV. Of that relaxation, 0.06 eV is the correction for the cell's size, mostly for the ions' polarisation beyond it. The motion and its forces are only those within the cell. By the forces that set off that motion, the phonons' mean energy is 37 meV, and so the Huang–Rhys factor is 6.5. That makes the band 0.22 eV wide at half its height in the cold, and 0.29 eV at 300 K. The two states' parabolas cross 0.62 eV up, which is the classical barrier to capture without light. Any error in HSE06's gap passes into these energies. This capture is at the level (0/−1), 1.08 eV above the valence-band top and 1.02 eV below the conduction-band bottom. That isn't among the levels above, since the state at a charge of 0 misses being stable by 0.04 eV where it comes nearest. In that state, with one unpaired electron and 63% of the atoms' spin on two As, it has 3 Al at 2.34 to 2.59 Å and 1 As at 2.40 Å, and one As atom has moved 1.3 Å away from it.", "That near the valence-band top, and at so high a charge, (+3/+1) may not lie in the gap at all, given the error of the correction for the cell's size."]}, "run_times": {"this_property": ["Our DFT code, r²SCAN single point (2 atoms, 6×6×6 k-mesh): 4 s on 4 vCPUs (AMD EPYC).", "Our DFT code, HSE06 single point with band energies (2 atoms, 6×6×6 k-mesh, bands at 1 k-point): 5 s on 16 vCPUs (AMD EPYC).", "Our DFT code, r²SCAN single point with band energies (2 atoms, 7×7×7 k-mesh, bands at 4 k-points): 5 s on 4 vCPUs (AMD EPYC).", "Our DFT code, r²SCAN DFPT Γ-point phonons, permittivity and Born charges with their ground state (2 atoms, 7×7×7 k-mesh, 7×7×7 k-mesh for the density and further k-points of its own for the field's response): 6 s on 4 vCPUs (AMD EPYC).", "pydefect, finite-size charge corrections, 48 runs: 2 to 3 s each on 4 vCPUs, summing to 1.7 min.", "Its runs, timed or not, include those on the perfect crystal, and the semilocal search for the defect's structures."]}}